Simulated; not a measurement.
{"formula": "Sr2SiSe4", "space_group": "Ama2", "property": "refractive index and optical absorption", "method": {"name": "r²SCAN+rVV10 by independent particles, moved to HSE06's gap, without excitons, local fields, phonons or spin–orbit coupling", "program": "dft", "known_error": "In our tests on 54 crystals with direct gaps over 1.2 eV, it missed the refractive index measured below the gap by 3% on average, while Abbe numbers were about a quarter too high, and absorption near the edge was often only half the measured."}, "notes": ["The onsets share the error of HSE06's gap. In our tests on 150 semiconductors to which it gave 1 to 4 eV, HSE06 missed the measured gap by 0.3 eV on average, and was up to about 1 eV too narrow in ionic ones.", "Coordinates of k are in the reciprocal axes of the conventional cell.", "The remaining notes are on the crystal's structure and ground state.", "The gap in r²SCAN+rVV10 is typically 20 to 30% too narrow, by our tests."], "values": {"refractive_index_at_long_wavelengths": 2.29, "electronic_permittivity": 5.23, "refractive_index_at_589_nm": 2.39, "refractive_index_at_589_nm_by_polarisation": {"along a": 2.4, "along b": 2.37, "along c": 2.42}, "birefringence_at_long_wavelengths": 0.046, "birefringence_at_589_nm": 0.052, "abbe_number": 16, "onset_of_direct_absorption_at_1_per_μm_eV": 3.95, "onset_above_band_gap_eV": 0.52, "onset_of_direct_absorption_at_10_per_μm_eV": 4.11, "direct_absorption_at_589_nm_per_μm": 0, "efficiency_of_an_ideal_solar_cell_0.5_μm_thick_by_direct_absorption_percent": 0.1}, "structure": {"cell": {"a": 10.167, "b": 10.503, "c": 7.4}, "sites": [["Sr", "4a", 0, 0, 0], ["Sr", "4b", 0.25, 0.1908, 0.4417], ["Si", "4b", 0.25, 0.2733, 0.9589], ["Se", "4b", 0.25, 0.0815, 0.8123], ["Se", "4b", 0.25, 0.4267, 0.7387], ["Se", "8c", 0.0653, 0.2844, 0.1328]], "relaxed_in": "r²SCAN+rVV10", "starting_structure": "a calculated one, made by putting other elements into a structure from the Materials Project or the Crystallography Open Database and relaxing it with the learned potential PET-OMat"}, "ground_state": {"method": "r²SCAN+rVV10", "program": "dft", "energy_above_hull_meV_per_atom": 10, "magnetic_order": "none"}, "notes_on_the_results": {"notes": ["Every transition is moved up by 0.52 eV, which makes the least direct gap 3.43 eV, as in HSE06. That is also its band gap.", "The transition across r²SCAN+rVV10's least direct gap, at the zone-boundary point k = (0, 1, 0), is forbidden or nearly so: its Kane energy 2|p|²/m is under 0.01 eV. The first transition at that point whose mean Kane energy is 1 eV or more lies 1.38 eV higher.", "Direct absorption that is under 1 per μm, but can still matter in a thick piece, begins at the least direct gap of 3.43 eV.", "The polarisations' onsets lie close together: their spread, from where one reaches 1 per μm to where all do, is 0.04 eV.", "Up to 10 eV, the mean ε₂, smoothed, has a peak of 8.9 at 7.0 eV.", "The remaining notes are on the crystal's structure and ground state.", "The crystal lies 10 meV per atom above another structure of this formula, one from our own calculations in space group P2_1."]}, "run_times": {"this_property": ["HSE06 single point with band energies (14 atoms, 32 k-points, bands at 1 k-point): 46 s on 16 vCPUs (AMD EPYC).", "r²SCAN+rVV10 single point with independent-particle optics, 2 runs (14 atoms, 48 k-points): 61 s (1 k-point for the optics, 51 empty bands) and 12 min (91 empty bands) on 4 vCPUs (AMD EPYC).", "Together these used 65 vCPU-minutes."]}}